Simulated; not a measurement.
{"formula": "La6Sb2Te3S", "space_group": "C2/m", "property": "band gap", "method": {"name": "HSE06, without phonons or spin–orbit coupling, but for the values that name the coupling", "program": "dft", "known_error": "In our tests HSE06 closed several narrow gaps, of up to 0.3 eV, and an optical one of 0.75 eV. A zero can also be false where the real crystal has a lower symmetry."}, "notes": ["The calculation keeps the crystal's symmetry, so it could miss a gap that needs orbitals or charges to order, or atoms to pair."], "structure": {"cell": {"a": 19.781, "b": 4.503, "c": 9.08, "beta": 104}, "sites": [["La", "4i", 0.1531, 0, 0.5797], ["La", "4i", 0.1676, 0, 0.0791], ["La", "4i", 0.4995, 0, 0.7207], ["Sb", "4i", 0.3347, 0, 0.1683], ["Te", "2a", 0, 0, 0], ["Te", "4i", 0.3287, 0, 0.6638], ["S", "2c", 0, 0, 0.5]], "relaxed_in": "r²SCAN+rVV10", "starting_structure": "a calculated one from the Alexandria database"}, "values": {"band_gap_eV": 0.0, "band_gap_with_spin_orbit_eV": 0.0}, "ground_state": {"method": "r²SCAN+rVV10", "program": "dft", "energy_above_hull_meV_per_atom": 27, "band_gap_eV": 0.0, "band_gap_with_spin_orbit_eV": 0.0, "magnetic_order": "none"}, "notes_on_the_results": {"notes": ["When HSE06 is made self-consistent with spin–orbit coupling, there is still no gap."]}, "run_times": {"this_property": ["HSE06 single point with band energies (12 atoms, 36 k-points, bands at 9 k-points): 32 s on 16 vCPUs (AMD EPYC).", "r²SCAN+SOC single point with band energies (12 atoms, 80 k-points, with a search for the band edges over many further k-points): 56 s on 16 vCPUs (AMD EPYC).", "HSE06+SOC single point with band energies (12 atoms, 36 k-points, bands at 4 k-points): 3.2 min on 32 vCPUs (AMD EPYC).", "r²SCAN single point (12 atoms, 24 k-points): 9 s on 4 vCPUs (AMD EPYC).", "r²SCAN single point (12 atoms, 270 k-points): 18 s on 16 vCPUs (AMD EPYC).", "r²SCAN single point with band energies (12 atoms, 135 k-points, bands at 196 k-points): 17 s on 16 vCPUs (AMD EPYC).", "Together these used 2.3 vCPU-hours."]}}